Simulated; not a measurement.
{"formula": "K2AgP4O12", "space_group": "Cc", "property": "relaxed structure and formation energy", "method": {"name": "r²SCAN", "program": "dft", "known_error": "On oxides and halides in our tests, it missed measured formation enthalpies by 0.07 eV per atom and volumes by 1% on average. Its competing phases and elements may have used any of our builds. Put on one zero, their energies agreed within 0.13 meV per atom in nine of ten, but about one magnetic run in fifty ended in another state."}, "notes": ["The hull is built from a list of measured and predicted phases of these elements, in the same method. Most of those were relaxed by a learned potential and then loosely by DFT, which in a few left the potential's cell as it was.", "In our tests the cohesive energies of 22 transition metals missed by 0.4 eV per atom on average, and a compound carries its elements' errors in proportion.", "A label such as K1 counts that element's sites, in the structure's order.", "The formation energy is relative to bcc K, fcc Ag, black P (measured enthalpies usually start from red P or else from white P, which lies higher) and O₂ molecules.", "Our list of phases has no other structure of this formula, so none was compared.", "r²SCAN can choose the wrong magnetic order, or give one to a crystal that really has none."], "caution": "Some of these results are doubtful; see the notes after them.", "values": {"formation_energy_eV_per_atom": -2.159, "energy_above_hull_meV_per_atom": 0, "cohesive_energy_eV_per_atom": 4.91, "band_gap_eV": 1.07, "gap_is_direct": false, "least_direct_gap_eV": 1.4, "density_g_per_cm3": 3.04, "volume_Å3_per_atom": 14.45, "magnetic_order": "ferromagnetic", "kind_of_order_is_decided_in_this_method": false, "net_moment_μB_per_formula_unit": 1.0, "dimensions_of_bonding": 3, "is_polar": true, "nearest_neighbours_Å": {"P–O": 1.47, "Ag–O": 2.12, "K–O": 2.7}, "neighbours": {"K1": "10 O at 2.76 to 3.49 Å [1 more O at 3.64 Å]", "K2": "8 O at 2.70 to 3.23 Å [1 more O at 3.79 Å]", "Ag": "6 O (4 at 2.12 to 2.16 and 2 at 2.62 to 2.71 Å) [AgO₆ octahedron, uneven bonds, angles 82 to 109°]", "P1, P2, P3 and P4": "4 O at 1.47 to 1.62 Å", "O1 and O6": "1 P at 1.48 Å, 1 Ag at 2.62 to 2.71 Å and 2 K at 2.71 to 2.82 Å", "O2 and O8": "1 P at 1.50 to 1.51 Å, 1 Ag at 2.14 to 2.16 Å (P–O–Ag 130 to 138°) and 2 K (1 at 2.87 to 3.07 and 1 at 3.45 to 3.49 Å)", "O3, O4 and O5": "2 P at 1.60 to 1.62 Å (130 to 140° apart) and 1 K at 2.90 to 3.14 Å", "O7 and O12": "1 P at 1.50 Å, 1 Ag at 2.12 to 2.14 Å (P–O–Ag 130 to 132°) and 1 K at 3.23 to 3.33 Å", "O9": "1 P at 1.47 Å and 2 K at 2.70 and 2.76 Å", "O10": "2 P at 1.60 Å (136° apart)", "O11": "1 P at 1.48 Å and 3 K (1 at 2.72, 1 at 2.86 and 1 at 3.30 Å)"}, "shortest_distances_of_other_pairs_Å": {"K–P": 3.58, "K–Ag": 3.68}, "lowest_mixture_of_other_formulas": [{"formula": "KPO3", "space_group": "P2_1/c", "share_of_atoms": 0.526, "formation_energy_eV_per_atom": -2.45, "structure_is_from": "the Materials Project"}, {"formula": "AgP2O6", "space_group": "C2/c", "share_of_atoms": 0.474, "formation_energy_eV_per_atom": -1.801, "structure_is_from": "OQMD"}], "energy_above_that_mixture_meV_per_atom": -17}, "structure": {"cell": {"a": 11.088, "b": 12.568, "c": 8.018, "beta": 100.51}, "sites": [["K", "4a", 0, 0.1248, 0], ["K", "4a", 0.1994, 0.3599, 0.812], ["Ag", "4a", 0.3671, 0.1602, 0.1502], ["P", "4a", 0.0372, 0.1587, 0.4734], ["P", "4a", 0.1855, 0.3181, 0.3265], ["P", "4a", 0.247, 0.0718, 0.7285], ["P", "4a", 0.4825, 0.0788, 0.6017], ["O", "4a", 0.0022, 0.3454, 0.9678], ["O", "4a", 0.0126, 0.2338, 0.6087], ["O", "4a", 0.0888, 0.2226, 0.3267], ["O", "4a", 0.0959, 0.4159, 0.2598], ["O", "4a", 0.1523, 0.0869, 0.5534], ["O", "4a", 0.2112, 0.1379, 0.8644], ["O", "4a", 0.2571, 0.0464, 0.2535], ["O", "4a", 0.2557, 0.2945, 0.1865], ["O", "4a", 0.2532, 0.3436, 0.4977], ["O", "4a", 0.371, 0.1207, 0.6851], ["O", "4a", 0.4407, 0.4129, 0.8845], ["O", "4a", 0.4692, 0.0372, 0.0589]], "relaxed_in": "r²SCAN", "before_relaxation": {"source": "a guess, made by putting other elements into another crystal's structure, and relaxing or resizing it with learned potentials", "space_group": "Cc", "cell": {"a": 11.06, "b": 12.572, "c": 8.188, "beta": 99.64}, "sites": [["K", "4a", 0, 0.1288, 0], ["K", "4a", 0.1985, 0.3571, 0.8065], ["Ag", "4a", 0.3658, 0.1583, 0.1511], ["P", "4a", 0.0354, 0.1603, 0.4801], ["P", "4a", 0.1825, 0.315, 0.3256], ["P", "4a", 0.2449, 0.0724, 0.7249], ["P", "4a", 0.486, 0.077, 0.6046], ["O", "4a", 0.0048, 0.3478, 0.9721], ["O", "4a", 0.0125, 0.2365, 0.6133], ["O", "4a", 0.0807, 0.2236, 0.3287], ["O", "4a", 0.0977, 0.4157, 0.2592], ["O", "4a", 0.1552, 0.0932, 0.5526], ["O", "4a", 0.2098, 0.1383, 0.8593], ["O", "4a", 0.2496, 0.0464, 0.2471], ["O", "4a", 0.2509, 0.2882, 0.1861], ["O", "4a", 0.2513, 0.3383, 0.492], ["O", "4a", 0.3728, 0.117, 0.6871], ["O", "4a", 0.4382, 0.4134, 0.9024], ["O", "4a", 0.4742, 0.0396, 0.0637]]}}, "notes_on_the_results": {"notes": ["DFT reaches this structure both by itself and after a learned potential has taken the relaxation's first steps. No distortion of lower symmetry was looked for, except any that an order of spins or orbitals brings, so the crystal may be unstable against one.", "The lowest orders that were compared lie within 1 meV per magnetic atom of each other, so in this method the crystal would order only below about 10 K, if at all, unless other pairs of spins couple more strongly.", "Through its 6 O, Ag shares corners with 6 P. Through their 4 O, P1 and P2 each share corners with 1 Ag and 2 P (P–O–P 130 to 140°). Through their 4 O, P3 and P4 each share corners with 2 Ag and 2 P (P–O–P 130 to 140°). That count leaves out K.", "The relaxed crystal is itself among the listed phases, one built by analogy with a form of K₂CuP₄O₁₂.", "The magnetic order is undecided, since the lowest states are too close to rank with confidence.", "The band gap runs from the top of the valence bands at Γ in the majority spin to the bottom of the conduction bands at the zone-boundary point k = (0, 1, 0) in the other. The least direct gap within one spin lies at Γ. Here k is in the reciprocal axes of the conventional cell.", "Without a U, the gap in r²SCAN of a compound with moments on an open d shell can be several times too narrow."]}, "run_times": {"relaxation_and_ground_state": ["The learned potential PET-MAD, first guess at the structure, which DFT may not use (38 atoms): 25 s on 4 vCPUs (Intel Xeon).", "r²SCAN single point, 17 runs: from 12 s (38 atoms, 24 k-points, light settings) to 80 s (38 atoms, 75 k-points, spin-polarised) on 16 vCPUs, summing to 9.1 min.", "r²SCAN relaxation, 2 runs (38 atoms, spin-polarised): 29 s (12 k-points, 6 steps) and 74 s (24 k-points, 9 steps) on 16 vCPUs (Intel Xeon).", "r²SCAN single point with band energies, 2 runs (38 atoms, 75 k-points, spin-polarised): 76 s (bands at 11 k-points) and 1.9 min (bands at 49 k-points) on 16 vCPUs (Intel Xeon).", "Together these used 3.8 vCPU-hours."]}}